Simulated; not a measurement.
{"title": "On α-AlF₃(01-12) at its fivefold site, AlCl(CH₃)₂ hands one CH₃ to one Al atom, and leaves with one of the surface's halogen atoms", "sort": "barrier of a ligand exchange", "process": "A model of a step in thermal atomic layer etching. Materials and reagents are varied systematically, so this pair needn't be a known or workable etch.", "equation": "F* + AlCl(CH₃)₂ → CH₃* + AlFCl(CH₃)", "notation": "A star marks what is bound to the surface. Each gas is the one written molecule, though some would condense or form dimers, as those of Al and Ga do strongly.", "surface": "α-AlF₃(01-12) at its fivefold site. The reacting atom is one of the top Al atoms, chosen for its low coordination. It starts with 5 F as neighbours, of which no F is terminal. Only paths that hand the ligand to that atom were searched.", "series": [{"series": "On fluorides and fluorinated surfaces, AlCl(CH₃)₂ hands one CH₃ to a metal atom, and leaves with one of the surface's halogen atoms", "what_changes": "the surface", "here": "α-AlF₃(01-12) at its fivefold site"}, {"series": "On surfaces of AlF₃, AlCl(CH₃)₂ hands one CH₃ to a metal atom, and leaves with one of the surface's halogen atoms", "what_changes": "the face or the site", "here": "α-AlF₃(01-12) at its fivefold site"}, {"series": "On the fivefold site of the (01-12) face of a trifluoride of corner-sharing octahedra, AlCl(CH₃)₂ hands one CH₃ to a metal atom, and leaves with one of the surface's halogen atoms", "what_changes": "the compound", "here": "AlF₃"}, {"series": "On α-AlF₃(01-12) at its fivefold site, a reagent hands one CH₃ to one Al atom, and leaves with one of the surface's halogen atoms", "what_changes": "the reagent", "here": "AlCl(CH₃)₂"}, {"series": "On α-AlF₃(01-12) at its fivefold site, a compound of Al hands one CH₃ to one Al atom, and leaves with one of the surface's halogen atoms", "what_changes": "the ligands that stay", "here": "AlCl(CH₃)₂"}, {"series": "On α-AlF₃(01-12) at its fivefold site, AlCl(CH₃)₂ hands one CH₃ after another to one Al atom", "what_changes": "the number that the atom has already", "here": 0}], "method": {"slab": "The slab was cut from the crystal, at r²SCAN+rVV10's lattice, as a stoichiometric and nonpolar one whose ending the learned potential PET-MAD chose. Both its sides were relaxed in r²SCAN+rVV10 before its lowest atoms were held. For this record DFT relaxed all but the 56 held atoms of the slab's 192 (Al₄₈F₁₄₄), in a periodic cell of 13.87 by 13.87 Å at 88° (1.92 nm²) that is 27.5 Å high.", "dft": "Plane-wave PAW DFT, with a cutoff of 570 eV (around which the plane waves fade out), the Γ point alone, Gaussian smearing of 0.02 eV and a dipole correction. Each gas is one molecule in a box, at the same cutoff. Structures were converged on r²SCAN+rVV10's own forces, to 0.03 eV/Å unless a doubt says otherwise, by our optimiser, in which a learned potential only chooses the next point. Each energy is then a single point with a search for lower electronic states, magnetic ones included. The values in HSE06-D3(BJ), rev-vdW-DF2, RPBE and ωB97M-V are such single points on r²SCAN+rVV10's structures, and not those methods' own minima or saddles. RPBE has no dispersion term, so can put a state that dispersion binds, as it does a large adsorbed molecule, far too high.", "search": "Paths were searched with the potential PET-MAD (PET-MAD-S 1.6, learned from r²SCAN without spin), with D3(BJ) added. From 32 choices of reacting atoms it relaxed 245 poses with the bonds half made, tried to climb from 49 of them to saddles, and drove the bonds from 20 other starts, and found 40 paths, repeats included. The choices were of these sorts: Al goes to a terminal F that isn't bonded to that Al atom; Al goes to a bridging F of the same Al atom; Al goes to a bridging F that isn't bonded to that Al atom. 4 of the lowest paths were then tried in the DFT run that gave the path that was first chosen. Those counts are of one of this case's two tries. Each saddle has a negative curvature in DFT, and was followed down on both sides. A lower path, or another reaction altogether, may exist. Any barrier between the gas and the path's start wasn't searched for in DFT. Where a path's products lie above its saddle, it was ranked mostly by their energy in the potential. The potential also searched for deeper bound states, from about 30 starts in which the ligand had already passed. DFT relaxed the adsorbed complex from a given start, which was a minimum of the path that was first chosen.", "zero_point_terms": "They are harmonic, from the vibrations of 18 atoms at and around the reacting bonds, with all the others held.", "warnings": "The optimiser's points go through the program's interface for dynamics, which can warn of a trajectory's energy whenever the search jumps to an unrelated structure. A real change of electronic state at a given structure shows against its single point, and is then listed as a doubt."}, "known_errors": ["This sort missed our check against the temperatures at which chlorosilanes begin to exchange Cl for F on fluoride powders, which tests only an order. Over 14 cases, the path's highest point over the free reagent in r²SCAN+rVV10 put 16 of 22 like pairs (73%) in the measured order, where the mark was 75% and chance gives 50%. No other reagent or sort of surface was tested. Si(CH₃)₄, which doesn't react, lay above SiCl₄ on 5 of the 5 fluorides that have both values, where the mark was 5 of 6. No single step's measured barrier was found.", "A search with twice the effort and another seed led DFT to a highest saddle or a product over 0.1 eV lower in 8 of 28 repeated cases (by up to 1.19 eV), and to another sort of outcome in 3. On bare oxides alone, it found a lower one in 4 of 7. A finer k-mesh changed 14 cases' energies by 0.003 eV on average (0.4% of their mean size), and by at most 0.01.", "Molecules and crystals passed our check of the changes between like cases, against measured or tabulated enthalpies, which include the vibrations that these energies lack. r²SCAN+rVV10's mean errors, with their shares of the enthalpies' mean size, were 0.17 eV (5%) for 19 sublimations of halides, 0.10 eV (9%) for 13 gaseous dimers and adducts, 0.31 eV (33%) for 9 gas reactions that each exchange two to four F for Cl (half of it from InF₃ alone) and 0.33 eV (35%) for 4 reactions that form gaseous acetylacetonates. In the first two groups its values mostly lie above the enthalpies. On r²SCAN+rVV10's structures the four shares were 4, 8, 50 and 52% in HSE06-D3(BJ); 11, 10, 39 and 46% in rev-vdW-DF2; 43, 42, 41 and 53% in RPBE; 4, 5, 35 and 24% in ωB97M-V.", "Energies are electronic ones, extrapolated to no smearing, with no zero-point, thermal or entropy terms and no spin–orbit coupling. They hold for this slab and coverage, and the slab's size wasn't varied for this case."], "reacting_bonds": {"site_and_mechanism": "Al goes to a terminal F that isn't bonded to that Al atom", "bonds_to_form": ["C199–Al16", "Al193–F178"], "bonds_to_break": ["Al193–C199"]}, "outcome": "Two saddles were found on the path. This path's largest rise is from the adsorbed complex to the products apart. Off this path, a larger rise is the leaving molecule's desorption (with any later settling of the surface), after the exchange, from the most strongly bound state that a separate search found. ", "values": [{"quantity": "barrier", "definition": "The energy of saddle 1 less that of the adsorbed complex. It's the path's largest rise from a minimum to a later saddle. The path itself starts 0.26 eV above the latter, and no barrier between those two was calculated.", "eV": {"r²SCAN+rVV10": 0.48, "HSE06-D3(BJ)": 0.58, "rev-vdW-DF2": 0.57, "RPBE": 0.9, "ωB97M-V": 0.5}, "agreement": "The slab's 4 methods with dispersion span 0.10 eV, or 21% of r²SCAN+rVV10's value.", "zero_point_term_to_add_eV": {"r²SCAN+rVV10": 0.01}}, {"quantity": "saddle's energy from the gas", "definition": "The energy of saddle 1 less that of the reactants apart. It's negative where the saddle lies below the gas's level.", "eV": {"r²SCAN+rVV10": -1.72, "HSE06-D3(BJ)": -1.55, "rev-vdW-DF2": -1.32, "RPBE": -0.1, "ωB97M-V": -1.64}, "agreement": "The slab's 4 methods with dispersion agree on the sign, and span 0.40 eV, or 23% of r²SCAN+rVV10's value. RPBE, without dispersion, has the same sign as r²SCAN+rVV10.", "zero_point_term_to_add_eV": {"r²SCAN+rVV10": 0.07}}, {"quantity": "reverse barrier", "definition": "The energy of saddle 1 less that of the path's end. It's the largest such rise on the way back from the path's end.", "eV": {"r²SCAN+rVV10": 0.29, "HSE06-D3(BJ)": 0.25, "rev-vdW-DF2": 0.27, "RPBE": 0.16, "ωB97M-V": 0.31}, "agreement": "The slab's 4 methods with dispersion span 0.06 eV, or 21% of r²SCAN+rVV10's value.", "zero_point_term_to_add_eV": {"r²SCAN+rVV10": -0.02}}, {"quantity": "largest rise", "definition": "Each method's own largest rise from one state to a later one, between the reactants and the products, among the path's states that it calculated. In r²SCAN+rVV10 it's from the adsorbed complex to the products apart.", "eV": {"r²SCAN+rVV10": 3.09, "HSE06-D3(BJ)": 3.01, "rev-vdW-DF2": 2.69, "RPBE": 1.93, "ωB97M-V": 2.98}, "agreement": "The slab's 4 methods with dispersion span 0.40 eV, or 13% of r²SCAN+rVV10's value.", "zero_point_term_to_add_eV": {"r²SCAN+rVV10": -0.05}}, {"quantity": "adsorption energy", "definition": "The energy of the adsorbed complex less that of the reactants apart. It's negative where the gas binds. That state is a chemically bound adduct, with Al193–F178 formed. Only places near the reacting sites were searched.", "eV": {"r²SCAN+rVV10": -2.2, "HSE06-D3(BJ)": -2.12, "rev-vdW-DF2": -1.89, "RPBE": -1.0, "ωB97M-V": -2.14}, "agreement": "The slab's 4 methods with dispersion agree on the sign, and span 0.31 eV, or 14% of r²SCAN+rVV10's value. RPBE, without dispersion, has the same sign as r²SCAN+rVV10.", "zero_point_term_to_add_eV": {"r²SCAN+rVV10": 0.06}}, {"quantity": "reaction energy", "definition": "The energy of the products apart less that of the reactants apart. It's negative where the step releases energy. The surface after was relaxed from this path's end, and may not be in its lowest form.", "eV": {"r²SCAN+rVV10": 0.89, "HSE06-D3(BJ)": 0.89, "rev-vdW-DF2": 0.8, "RPBE": 0.94, "ωB97M-V": 0.84}, "agreement": "The slab's 4 methods with dispersion agree on the sign, and span 0.09 eV, or 10% of r²SCAN+rVV10's value. RPBE, without dispersion, has the same sign as r²SCAN+rVV10.", "zero_point_term_to_add_eV": {"r²SCAN+rVV10": 0.01}}, {"quantity": "reaction energy before anything leaves", "definition": "The energy of the path's end less that of the reactants apart.", "eV": {"r²SCAN+rVV10": -2.02, "HSE06-D3(BJ)": -1.8, "rev-vdW-DF2": -1.59, "RPBE": -0.26, "ωB97M-V": -1.95}, "agreement": "The slab's 4 methods with dispersion agree on the sign, and span 0.43 eV, or 21% of r²SCAN+rVV10's value. RPBE, without dispersion, has the same sign as r²SCAN+rVV10.", "zero_point_term_to_add_eV": {"r²SCAN+rVV10": 0.09}}, {"quantity": "desorption energy of what leaves", "definition": "The energy of the products apart less that of the path's end. It includes the surface's relaxation afterwards, and no barrier to it was searched for.", "eV": {"r²SCAN+rVV10": 2.91, "HSE06-D3(BJ)": 2.69, "rev-vdW-DF2": 2.39, "RPBE": 1.19, "ωB97M-V": 2.79}, "agreement": "The slab's 4 methods with dispersion agree on the sign, and span 0.52 eV, or 18% of r²SCAN+rVV10's value. RPBE, without dispersion, has the same sign as r²SCAN+rVV10.", "zero_point_term_to_add_eV": {"r²SCAN+rVV10": -0.09}}, {"quantity": "energy of the deepest bound state that a separate search found", "definition": "From the reactants apart. The potential proposed it, and DFT relaxed it. The way into it wasn't calculated. In it the exchange is done, and the molecule that is to leave is still adsorbed. It has the bonds Al16–C199 1.96, Al34–Cl194 2.31, Al45–F183 1.83, F178–Al193 1.88, F181–Al193 1.88, F183–Al193 1.88, Al193–Cl194 2.40 and Al193–C195 1.92 Å.", "eV": {"r²SCAN+rVV10": -2.3, "HSE06-D3(BJ)": -2.07, "rev-vdW-DF2": -1.84, "RPBE": -0.52, "ωB97M-V": -2.22}, "agreement": "The slab's 4 methods with dispersion agree on the sign, and span 0.46 eV, or 20% of r²SCAN+rVV10's value. RPBE, without dispersion, has the same sign as r²SCAN+rVV10."}, {"quantity": "rise from that state", "definition": "The energy of the leaving gas and the surface after the step, less that state's. It is the leaving molecule's desorption (with any later settling of the surface), after the exchange, from the most strongly bound state that a separate search found. It matters only if the molecule reaches that state. The other values count from the path's own states.", "eV": {"r²SCAN+rVV10": 3.19, "HSE06-D3(BJ)": 2.96, "rev-vdW-DF2": 2.64, "RPBE": 1.46, "ωB97M-V": 3.07}, "agreement": "The slab's 4 methods with dispersion span 0.55 eV, or 17% of r²SCAN+rVV10's value."}], "rate_constants": {"about": "log₁₀ of rates in s⁻¹ over one saddle at one site, by harmonic transition-state theory. Each takes its method's energies, and r²SCAN+rVV10's quantum vibrations of the atoms that the zero-point terms cover, with those under 50 cm⁻¹ raised to that. The spread is that of the methods with dispersion. It isn't the whole error, since tunnelling, other paths, anharmonic motion and the other atoms' entropy are left out. None is given where a barrier is too low for the theory, or from a molecule that the method binds by under 3kT. They haven't been checked against measurements, and aren't rates of growth or etching.", "tables": [{"of": "From the adsorbed complex over saddle 1. The molecule can desorb instead, so this doesn't rank gases by how readily they react. The products lie above this saddle, so the whole step can be far slower.", "rates": [{"celsius": 150, "log10_per_second": {"r²SCAN+rVV10": 5.3, "HSE06-D3(BJ)": 4.2, "rev-vdW-DF2": 4.2, "RPBE": 0.3, "ωB97M-V": 5.0}, "spread_in_decades": 1.1}, {"celsius": 250, "log10_per_second": {"r²SCAN+rVV10": 6.4, "HSE06-D3(BJ)": 5.5, "rev-vdW-DF2": 5.5, "RPBE": 2.3, "ωB97M-V": 6.1}, "spread_in_decades": 0.9}, {"celsius": 350, "log10_per_second": {"r²SCAN+rVV10": 7.1, "HSE06-D3(BJ)": 6.3, "rev-vdW-DF2": 6.4, "RPBE": 3.7, "ωB97M-V": 6.9}, "spread_in_decades": 0.8}]}, {"of": "Backwards from the path's end over saddle 1. The molecule can desorb instead, so this doesn't rank gases by how readily they react.", "rates": [{"celsius": 150, "log10_per_second": {"r²SCAN+rVV10": 9.2, "HSE06-D3(BJ)": 9.7, "rev-vdW-DF2": 9.5, "RPBE": 10.8, "ωB97M-V": 9.0}, "spread_in_decades": 0.7}, {"celsius": 250, "log10_per_second": {"r²SCAN+rVV10": 9.9, "HSE06-D3(BJ)": 10.3, "rev-vdW-DF2": 10.1, "RPBE": 11.2, "ωB97M-V": 9.7}, "spread_in_decades": 0.6}, {"celsius": 350, "log10_per_second": {"r²SCAN+rVV10": 10.3, "HSE06-D3(BJ)": 10.7, "rev-vdW-DF2": 10.5, "RPBE": 11.4, "ωB97M-V": 10.2}, "spread_in_decades": 0.5}]}]}, "states": {"about": "All of these are r²SCAN+rVV10's, unless a key names another method. An atom's number is its place in the cell, and a bonded neighbour is any atom within about 1.3 times the sum of the covalent radii, which at a saddle can be a mere contact. Energies count from the surface before the step, with any arriving gas far away. An imaginary wavenumber is from DFT's curvature along a direction that the optimiser's model gave, so its size is a lower limit. Stiff vibrations are the harmonic ones above 1300 cm⁻¹, of the atoms around the reacting bonds alone. A slab's gap and edges are those of the whole thin slab at its k-points, surface states and underside included, so they aren't the material's own. Where a molecule has no bound empty level, its LUMO is a state of its box. The dipole is the whole cell's, and is positive where its positive end is on top.", "in_order": [{"state": "the surface before the step", "is": "a minimum", "bonded_neighbours_Å": {"Al16": "F102 1.73, F103 1.75, F101 1.76, F100 1.76, F104 1.76", "F178": "Al18 1.66"}, "bader_charges_e": {"Al16": 2.66, "F178": -0.87}, "gap_eV": {"r²SCAN+rVV10": 6.76, "HSE06-D3(BJ)": 8.19}, "band_edges_from_the_vacuum_eV": {"r²SCAN+rVV10": {"highest_filled": -10.18, "lowest_empty": -3.42}, "HSE06-D3(BJ)": {"highest_filled": -11.36, "lowest_empty": -3.17}}, "dipole_e_Å": 0.0}, {"state": "the arriving gas", "is": "a molecule of AlC₂H₆Cl", "lengths_Å": {"Al193–C199": 1.94}, "bonded_neighbours_Å": {"Al193": "C199 1.94, C195 1.94, Cl194 2.11", "C199": "H200 1.09, H201 1.09, H202 1.09, Al193 1.94"}, "bader_charges_e": {"Al193": 2.36, "C199": -0.77}, "homo_lumo_gap_eV": {"r²SCAN+rVV10": 5.82, "HSE06-D3(BJ)": 6.49}}, {"state": "the adsorbed complex", "is": "a minimum off the path, the lowest that was found with the gas whole, which may lie at another site", "energy_eV": -2.2, "lengths_Å": {"Al193–C199": 1.94, "Al193–F178": 1.83, "Cl194–Al17": 2.31}, "bonded_neighbours_Å": {"Al17": "F152 1.78, F106 1.78, F138 1.80, F105 1.82, F107 1.83, Cl194 2.31", "F178": "Al18 1.75, Al193 1.83", "Al193": "F178 1.83, C195 1.93, C199 1.94, Cl194 2.30", "Cl194": "Al193 2.30, Al17 2.31", "C199": "H201 1.09, H202 1.09, H200 1.10, Al193 1.94"}, "bader_charges_e": {"Al17": 2.64, "F178": -0.91, "Al193": 2.43, "Cl194": -0.83, "C199": -0.78, "sum over the atoms from the gas": 0.09}, "gap_eV": {"r²SCAN+rVV10": 4.17, "HSE06-D3(BJ)": 5.06}, "dipole_e_Å": 0.42, "other_bonds_since_the_reactants": "Al17–Cl194 formed"}, {"state": "the path's start", "is": "a minimum", "energy_eV": -1.94, "lengths_Å": {"C199–Al16": 4.84, "Al193–F178": 3.97, "Al193–C199": 1.93}, "other_bonds_since_the_reactants": "Al17–Cl194 and F180–Al193 formed"}, {"state": "saddle 1", "is": "a saddle", "energy_eV": -1.72, "lengths_Å": {"C199–Al16": 2.61, "Al193–F178": 2.45, "Al193–C199": 2.0}, "angles_deg": {"Al193–C199–Al16": 108, "C199–Al193–F178": 76}, "imaginary_wavenumber_per_cm": 77, "bonded_neighbours_Å": {"Al16": "F101 1.76, F100 1.76, F103 1.77, F102 1.77, F104 1.78, H202 1.97", "F178": "Al18 1.70", "Al193": "F180 1.91, C195 1.93, C199 2.00, Cl194 2.39", "C199": "H200 1.09, H201 1.10, H202 1.11, Al193 2.00"}, "bader_charges_e": {"Al16": 2.65, "F178": -0.89, "Al193": 2.44, "C199": -0.67}, "gap_eV": {"r²SCAN+rVV10": 4.53, "HSE06-D3(BJ)": 5.42}, "dipole_e_Å": 0.61, "other_bonds_since_the_reactants": "Al16–H202, Al17–Cl194 and F180–Al193 formed"}, {"state": "intermediate 1", "is": "a minimum", "energy_eV": -2.02, "lengths_Å": {"C199–Al16": 2.1, "Al193–F178": 1.87, "Al193–C199": 2.18}, "other_bonds_since_the_reactants": "Al17–Cl194 and F180–Al193 formed"}, {"state": "saddle 2", "is": "a saddle", "energy_eV": -1.99, "lengths_Å": {"C199–Al16": 2.01, "Al193–F178": 1.83, "Al193–C199": 2.51}, "angles_deg": {"Al193–C199–Al16": 101, "C199–Al193–F178": 78}, "imaginary_wavenumber_per_cm": 75, "bonded_neighbours_Å": {"Al16": "F100 1.81, F101 1.81, F103 1.84, F104 1.86, F102 1.88, C199 2.01", "F178": "Al18 1.81, Al193 1.83", "Al193": "F178 1.83, F180 1.85, C195 1.92, C199 2.51, Cl194 2.33", "C199": "H201 1.09, H202 1.10, H200 1.10, Al16 2.01, Al193 2.51"}, "bader_charges_e": {"Al16": 2.61, "F178": -0.91, "Al193": 2.5, "C199": -0.81}, "gap_eV": {"r²SCAN+rVV10": 5.41, "HSE06-D3(BJ)": 6.34}, "dipole_e_Å": 0.9, "other_bonds_since_the_reactants": "Al17–Cl194 and F180–Al193 formed"}, {"state": "the path's end", "is": "a minimum", "energy_eV": -2.02, "lengths_Å": {"C199–Al16": 1.98, "Al193–F178": 1.81, "Al193–C199": 2.88}, "bonded_neighbours_Å": {"Al16": "F100 1.81, F101 1.81, F103 1.86, F104 1.87, F102 1.89, C199 1.98", "F178": "Al193 1.81, Al18 1.83", "Al193": "F178 1.81, F180 1.83, C195 1.92, Cl194 2.25", "C199": "H201 1.09, H202 1.09, H200 1.11, Al16 1.98"}, "bader_charges_e": {"Al16": 2.6, "F178": -0.91, "Al193": 2.5, "C199": -0.67}, "gap_eV": {"r²SCAN+rVV10": 4.96, "HSE06-D3(BJ)": 5.9}, "dipole_e_Å": 0.95, "other_bonds_since_the_reactants": "Al17–Cl194 and F180–Al193 formed"}, {"state": "the surface after the step", "is": "a minimum", "lengths_Å": {"C199–Al16": 1.96}, "stiff_vibrations_per_cm": [1448, 1457, 2994, 3053, 3094], "bonded_neighbours_Å": {"Al16": "F101 1.81, F103 1.82, F100 1.84, F104 1.96, F102 1.96, C199 1.96", "C199": "H202 1.09, H200 1.10, H201 1.10, Al16 1.96"}, "bader_charges_e": {"Al16": 2.59, "C199": -0.7}, "gap_eV": {"r²SCAN+rVV10": 4.07, "HSE06-D3(BJ)": 4.99}, "band_edges_from_the_vacuum_eV": {"r²SCAN+rVV10": {"highest_filled": -7.46, "lowest_empty": -3.39}, "HSE06-D3(BJ)": {"highest_filled": -8.16, "lowest_empty": -3.17}}, "dipole_e_Å": 0.26}, {"state": "the leaving gas", "is": "a molecule of AlCH₃ClF", "lengths_Å": {"Al193–F178": 1.64}, "stiff_vibrations_per_cm": [1442, 1443, 3030, 3101, 3122], "bonded_neighbours_Å": {"F178": "Al193 1.64", "Al193": "F178 1.64, C195 1.92, Cl194 2.09"}, "bader_charges_e": {"F178": -0.89, "Al193": 2.44}, "homo_lumo_gap_eV": {"r²SCAN+rVV10": 6.9, "HSE06-D3(BJ)": 7.41}}]}, "structures": {"about": "Positions in Å of the reacting groups and the atoms that hold them, with the vacuum along +z. The minima and saddles are r²SCAN+rVV10's. The slab is periodic in its plane, so two bonded atoms may be printed a cell apart.", "the path's start": "Al16 10.94 3.86 14.50; Al17 7.35 0.36 14.76; Al18 10.83 0.40 14.89; F100 12.67 4.12 14.40; F101 10.78 5.50 15.12; F102 10.50 4.21 12.86; F103 9.30 3.52 15.08; F104 11.23 2.15 14.35; F178 10.67 0.90 16.47; F180 7.34 3.78 16.63; Al193 7.40 2.53 18.02; Cl194 7.67 0.41 17.03; C195 5.59 2.59 18.68; H196 5.31 3.60 19.00; H197 4.86 2.25 17.94; H198 5.46 1.94 19.55; C199 9.10 2.89 18.87; H200 9.21 3.95 19.14; H201 9.23 2.31 19.79; H202 9.93 2.62 18.21", "saddle 1": "Al16 10.96 3.83 14.60; Al17 7.36 0.35 14.73; Al18 10.83 0.38 14.85; F100 12.70 4.12 14.43; F101 10.73 5.52 15.05; F102 10.61 4.18 12.90; F103 9.25 3.44 14.81; F104 11.28 2.09 14.34; F178 10.58 0.86 16.46; F180 7.75 3.57 16.68; Al193 9.05 2.45 17.53; Cl194 7.81 0.48 16.96; C195 8.65 2.37 19.42; H196 8.94 3.29 19.93; H197 7.59 2.19 19.61; H198 9.20 1.55 19.90; C199 10.71 3.51 17.18; H200 10.59 4.60 17.22; H201 11.33 3.27 18.05; H202 11.47 3.25 16.42", "saddle 2": "Al16 11.02 3.81 14.78; Al17 7.33 0.31 14.70; Al18 10.83 0.40 14.74; F100 12.76 4.14 14.40; F101 10.69 5.58 14.97; F102 10.71 4.15 12.96; F103 9.25 3.38 14.67; F104 11.31 2.05 14.28; F178 10.41 1.02 16.39; F180 8.03 3.38 16.68; Al193 9.24 2.11 17.28; Cl194 7.76 0.35 16.97; C195 9.43 2.16 19.19; H196 9.79 3.11 19.57; H197 8.48 1.94 19.67; H198 10.14 1.39 19.52; C199 11.15 3.66 16.79; H200 10.35 4.11 17.41; H201 11.60 2.83 17.33; H202 11.92 4.44 16.93", "the path's end": "Al16 11.07 3.84 14.79; Al17 7.31 0.29 14.66; Al18 10.81 0.43 14.75; F100 12.79 4.17 14.33; F101 10.70 5.60 14.96; F102 10.69 4.15 12.96; F103 9.27 3.40 14.75; F104 11.30 2.06 14.26; F178 10.32 1.08 16.39; F180 7.99 3.30 16.72; Al193 9.06 1.96 17.36; Cl194 7.68 0.23 16.98; C195 9.37 2.09 19.24; H196 9.67 3.09 19.56; H197 8.47 1.81 19.79; H198 10.17 1.41 19.55; C199 11.31 3.65 16.74; H200 10.39 3.73 17.34; H201 11.89 2.80 17.13; H202 11.85 4.54 17.09", "the deeper bound state": "Al16 10.97 3.85 15.00; Al34 17.89 3.85 14.70; Al45 14.44 3.82 14.85; Al47 14.27 0.42 14.70; F100 12.75 4.29 14.66; F101 10.66 5.64 15.11; F102 10.72 4.09 13.09; F103 9.20 3.52 14.98; F104 11.13 2.00 14.42; F178 14.79 0.75 16.39; F181 17.21 0.86 16.38; F183 14.76 3.34 16.59; Al193 15.94 2.01 17.17; Cl194 17.79 3.52 16.99; C195 15.74 1.74 19.06; H196 16.01 2.63 19.63; H197 14.71 1.48 19.32; H198 16.38 0.93 19.42; C199 11.32 3.37 16.87; H200 10.41 3.08 17.41; H201 12.04 2.55 16.99; H202 11.74 4.21 17.44"}, "run_times": ["search for a molecule's low forms with the learned potential OrbMol-v2, 2 runs (7 to 10 atoms): 16 to 21 s each on 8 vCPUs (AMD EPYC).", "search for the step's paths with the learned potential PET-MAD and D3(BJ), 2 runs (202 atoms): 10,444 to 12,778 s each on 16 vCPUs (AMD EPYC, Intel Xeon).", "r²SCAN+rVV10 relaxation, with the learned potential PET-MAD choosing the steps, 23 runs (192 to 202 atoms): 77 to 402 s each on 16 vCPUs (AMD EPYC, AMD EPYC 9755, Intel Xeon).", "r²SCAN+rVV10 single point, with a search for lower electronic states, 35 runs (192 to 202 atoms): 75 to 350 s each on 16 vCPUs (AMD EPYC, AMD EPYC 9755, Intel Xeon, Intel Xeon 6975P-C, Intel Xeon Platinum 8488C).", "r²SCAN+rVV10 relaxation of a molecule in the DFT code, with the learned potential PET-MAD choosing the steps, 4 runs (7 to 10 atoms): 16 to 39 s each on 8 vCPUs (AMD EPYC, Intel Xeon).", "r²SCAN+rVV10 single point of a molecule in the DFT code, with a search for lower electronic states, 6 runs (7 to 10 atoms): 25 to 54 s each on 8 vCPUs (AMD EPYC, Intel Xeon).", "r²SCAN+rVV10 search for saddles and their ends in the DFT code, with the learned potential PET-MAD choosing the steps, 2 runs (202 atoms): 4,015 to 15,812 s each on 16 vCPUs (AMD EPYC, Intel Xeon).", "rev-vdW-DF2 single point of a molecule in the DFT code, with a search for lower electronic states, 5 runs (7 to 10 atoms): 18 to 37 s each on 8 vCPUs (AMD EPYC, Intel Xeon).", "RPBE single point of a molecule in the DFT code, with a search for lower electronic states, 5 runs (7 to 10 atoms): 11 to 24 s each on 8 vCPUs (AMD EPYC, Intel Xeon).", "HSE06-D3(BJ) single point of a molecule in the DFT code, with a search for lower electronic states, 5 runs (7 to 10 atoms): 31 to 42 s each on 8 vCPUs (AMD EPYC, Intel Xeon).", "ωB97M-V single point of a molecule in the DFT code, with a search for lower electronic states, 3 runs (7 to 10 atoms): 50 to 98 s each on 8 vCPUs (AMD EPYC, Intel Xeon).", "rev-vdW-DF2 single point, with a search for lower electronic states, 5 runs (192 to 202 atoms): 48 to 233 s each on 16 vCPUs (AMD EPYC, AMD EPYC 9755, Intel Xeon).", "RPBE single point, with a search for lower electronic states, 5 runs (192 to 202 atoms): 39 to 155 s each on 16 vCPUs (AMD EPYC, Intel Xeon Platinum 8375C).", "HSE06-D3(BJ) single point, with a search for lower electronic states, 3 runs (192 to 202 atoms): 21 to 23 s each on one H100.", "ωB97M-V single point, with a search for lower electronic states, 3 runs (192 to 195 atoms): 36 to 50 s each on one H200.", "rev-vdW-DF2 single points on 4 structures in the DFT code, with a search for lower electronic states (202 atoms): 340 s on 16 vCPUs (AMD EPYC).", "RPBE single points on 4 structures in the DFT code, with a search for lower electronic states (202 atoms): 234 s on 16 vCPUs (AMD EPYC).", "HSE06-D3(BJ) single points on 4 structures in the DFT code, with a search for lower electronic states (202 atoms): 69 s on one H200.", "ωB97M-V single points on 4 structures in the DFT code, with a search for lower electronic states (202 atoms): 174 s on one H200.", "r²SCAN+rVV10 force constants by finite differences in the DFT code, 16 runs (192 to 202 atoms): 507 to 4,384 s each on 16 vCPUs (AMD EPYC, AMD EPYC 9755, Intel Xeon, Intel Xeon 6975P-C, Intel Xeon Platinum 8375C, Intel Xeon Platinum 8488C).", "r²SCAN+rVV10 force constants by finite differences in the DFT code, 4 runs (7 to 10 atoms): 145 to 736 s each on 8 vCPUs (AMD EPYC, Intel Xeon).", "rev-vdW-DF2 single points on 5 structures in the DFT code, with a search for lower electronic states, 2 runs (202 atoms): 676 to 791 s each on 16 vCPUs (AMD EPYC 9755, Intel Xeon).", "RPBE single points on 5 structures in the DFT code, with a search for lower electronic states, 2 runs (202 atoms): 378 to 459 s each on 16 vCPUs (Intel Xeon, Intel Xeon 6975P-C).", "HSE06-D3(BJ) single points on 5 structures in the DFT code, with a search for lower electronic states (202 atoms): 7,637 s on 16 vCPUs (Intel Xeon).", "a run of the DFT code that needed more memory (202 atoms): 2,091 s on 16 vCPUs (Intel Xeon).", "ωB97M-V single points on 5 structures in the DFT code, with a search for lower electronic states, 2 runs (202 atoms): 229 to 238 s each on one H100.", "search for bound states with the learned potential PET-MAD and D3(BJ), 2 runs (202 atoms): 578 to 806 s each on 16 vCPUs (AMD EPYC).", "ωB97M-V single point, with a search for lower electronic states, 2 runs (202 atoms): 46 to 48 s each on one H100.", "r²SCAN+rVV10 search for a saddle and its ends in the DFT code, with the learned potential PET-MAD choosing the steps, 2 runs (202 atoms): 777 to 877 s each on 16 vCPUs (AMD EPYC, Intel Xeon).", "HSE06-D3(BJ) single points on 5 structures in the DFT code, with a search for lower electronic states (202 atoms): 108 s on one H100.", "HSE06-D3(BJ) single point, with a search for lower electronic states, 2 runs (192 to 195 atoms): 16 to 19 s each on one H200.", "search for low forms with the learned potential PET-MAD and D3(BJ) (195 atoms): 1,954 s on 16 vCPUs (Intel Xeon).", "r²SCAN+rVV10 relaxation of a molecule in the DFT code, with the learned potential OrbMol-v2 choosing the steps, 2 runs (7 to 10 atoms): 19 to 20 s each on 16 vCPUs (AMD EPYC).", "a run of the DFT code that needed more memory, 2 runs (7 to 10 atoms): 33 to 47 s each on 8 vCPUs (AMD EPYC).", "ωB97M-V single point of a molecule in the DFT code, with a search for lower electronic states, 2 runs (7 to 10 atoms): 16 to 17 s each on one H200."]}